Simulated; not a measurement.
{"material": "amorphous SiO₂/largely crystalline HfO₂ with an oxide layer of 75% Ge and 25% Po", "family": "dipole layers between amorphous silica and largely crystalline hafnia", "design": {"dopant": "Po", "codopant": "Ge", "share": 75}, "added_cations_1e14_per_cm2": {"Ge": 5.44, "Po": 1.81}, "method": "Learned potentials made this structure. NEP89 quenched the two films, and PET-MAD relaxed them, and then, with every mass set to 25 u, melted the middle of the stack at 5000 K, held it at 3200 K for 4.5 ps, cooled it to 1400 K in 9 ps and then to 100 K, and relaxed it. r²SCAN at 500 eV (PAW, Γ point, dipole correction) then relaxed it for up to 12 steps, towards 0.12 eV/Å. Atoms tagged 0 stayed where the potentials put them, and those tagged 2 moved as one body. The undoped stacks' and crystalline oxides' values were calculated beforehand in the DFT code, with the same PAW files. A threshold shift is the vacuum step of a blank, which is the same stack with a layer of HfO₂, less this stack's.", "check_against_measurements": "This method missed its check: for six elements, differences between mean shifts were 0.32 V off, where 0.25 was allowed and predicting no change gives 0.44. That supports a large change's direction, and not its size. The other quantities are unchecked. No measured shift was compared for Ge. No measured shift was compared for Po.", "limits": "There is no silicon channel, gate metal or fixed charge, and the layer was put at the interface by hand. The potentials have no explicit long-range electrostatics. PET-MAD's energies favour large dipoles more than r²SCAN's do, so it probably exaggerates differences between layers. The slab's free faces can set its gap. The melt's height is fixed by an assumed volume for each oxide, which the added thickness mostly repeats.", "note": "This is one small glass. Its step scatters from glass to glass by 0.6 to 1.2 V, depending on the layer, so only the mean of many is a prediction. A state's shares are as the DFT code divides it among the atoms, and another division would give other shares.", "zero_of_the_shifts": "The blank only adds HfO₂ to HfO₂, which should shift nothing, yet its vacuum step lies 0.26 ± 0.05 V from that of the stack with no layer, for an unknown cause. So the zero of these shifts is unsure by about that much, and those from the blank were mostly more negative than the measured ones.", "threshold_shift_of_all_cells_V": {"mean": -0.609, "standard_error": 0.074, "cells": 126, "mean_from_the_stack_with_no_layer": -0.348}, "r2SCAN": {"vacuum_step_hafnia_less_silica_eV": -1.479, "slab_gap_eV": 3.336, "highest_filled_state_shares": {"O": 0.95, "Si": 0.0, "Hf": 0.05, "Po": 0.01, "Ge": 0.0}, "lowest_empty_state_shares": {"O": 0.48, "Si": 0.01, "Hf": 0.12, "Po": 0.39, "Ge": 0.0}, "threshold_shift_V": 0.203, "largest_force_left_eV_per_angstrom": 0.109, "dopants": {"Ge": {"effective_coordination_number": 4.1, "oxygen_bond_angstrom": 1.768, "share_of_its_oxygens_on_Si": 0.48, "share_of_its_oxygens_on_Hf": 0.43}, "Po": {"effective_coordination_number": 3.6, "oxygen_bond_angstrom": 2.069, "share_of_its_oxygens_on_Si": 0.12, "share_of_its_oxygens_on_Hf": 0.75}}, "Si_O_Si_bridges": 41, "oxygens_on_one_Si": 14, "O_O_bonds": 0}, "structure_from_the_learned_potentials": {"cell_angstrom": [10.5, 10.5, 29.0], "elements": "O O O O O O Si O Si Si Si O O O O O Si Si Si O O O O O O Si Si Si O O O Si O O O O Si O O O O Si O O O O Si Si O O Si Si O O Si O O O O O Si Si Si Si O O O Si O O O Si O O Hf O O Hf Hf Hf O O O Hf O O O O Hf O O O Hf O O Hf O O O O Hf O Hf O O Hf O O O O O O Hf Hf Hf O Hf Hf O O O Hf Hf O Hf O O O Hf O Hf O O O O O O O O Hf Hf O O Hf Po Ge O Ge O O Ge Ge O Ge O O Po O O O O O O O O O Ge O", "tags": "010001100100101110101101100111011110100001101111011100001100000110101010222211121121122122122121222111221222211122111111122211121211212121222211111111111111111111111111", "positions_angstrom": [[2.609, 7.785, 8.11], [6.263, 5.383, 11.612], [5.663, 5.964, 8.327], [4.306, 8.141, 6.162], [8.296, 1.01, 5.999], [5.996, 7.983, 11.616], [9.541, 3.473, 10.934], [8.242, 5.737, 7.322], [5.286, 4.387, 8.261], [10.361, 10.326, 12.184], [10.488, 8.053, 6.276], [6.395, 3.799, 7.252], [4.814, 10.413, 12.682], [2.153, 3.563, 5.542], [3.136, 7.998, 12.065], [9.884, 10.146, 10.635], [1.527, 7.853, 11.959], [8.825, 5.439, 5.836], [1.282, 7.318, 8.882], [3.838, 4.085, 7.599], [3.851, 1.518, 8.693], [0.786, 9.105, 12.634], [0.274, 1.742, 5.832], [7.955, 3.578, 11.149], [4.857, 2.248, 14.705], [6.728, 1.001, 6.329], [0.624, 3.317, 6.076], [2.684, 1.813, 9.801], [7.585, 6.855, 9.709], [9.774, 2.115, 10.123], [6.477, 1.127, 7.957], [5.205, 0.614, 8.815], [1.587, 5.743, 8.913], [5.671, 0.576, 10.351], [5.553, 3.725, 9.72], [6.797, 8.0, 7.346], [0.96, 4.298, 9.08], [1.538, 8.068, 5.758], [9.853, 0.628, 8.026], [2.889, 5.972, 6.087], [6.051, 10.086, 5.905], [3.316, 2.21, 15.142], [1.494, 0.756, 9.505], [4.785, 4.361, 5.182], [2.03, 3.299, 9.783], [9.346, 7.869, 14.753], [4.912, 1.186, 11.656], [10.371, 0.755, 9.537], [9.567, 6.902, 5.538], [8.387, 6.96, 12.218], [9.423, 0.632, 14.746], [7.062, 6.792, 11.263], [9.976, 4.324, 5.506], [4.895, 9.647, 8.227], [7.15, 6.618, 8.139], [6.222, 2.207, 5.345], [3.395, 1.596, 11.238], [1.142, 7.836, 10.385], [7.487, 4.775, 5.073], [0.604, 3.731, 7.631], [3.409, 4.463, 6.065], [5.507, 8.925, 6.908], [6.265, 3.812, 5.631], [6.354, 3.808, 11.152], [8.105, 0.397, 15.624], [0.049, 7.833, 7.928], [10.106, 4.602, 9.927], [2.859, 7.511, 6.527], [0.772, 6.612, 12.742], [9.984, 9.557, 5.927], [10.467, 3.664, 12.264], [9.77, 0.587, 6.42], [8.836, 3.656, 21.913], [1.844, 8.907, 21.92], [7.087, 10.32, 22.398], [3.587, 1.261, 23.927], [7.992, 6.112, 16.393], [3.761, 0.677, 17.908], [1.994, 3.386, 19.846], [5.338, 2.408, 23.501], [9.753, 2.25, 14.501], [0.362, 0.17, 15.37], [3.592, 8.952, 23.878], [9.35, 4.366, 16.03], [8.861, 7.177, 18.328], [1.84, 6.185, 22.11], [7.09, 6.511, 23.922], [9.226, 4.488, 18.168], [7.088, 5.07, 22.397], [1.839, 3.657, 21.916], [5.749, 7.197, 16.676], [5.342, 3.654, 21.914], [3.588, 10.32, 22.402], [4.946, 7.083, 18.954], [8.838, 8.904, 21.916], [3.715, 7.577, 17.234], [0.09, 6.511, 23.925], [5.337, 0.933, 22.113], [7.089, 1.262, 23.923], [3.558, 9.875, 20.242], [6.812, 6.258, 18.45], [10.35, 8.805, 17.223], [8.838, 2.408, 23.498], [3.59, 3.702, 23.872], [5.695, 4.469, 17.925], [1.841, 7.656, 23.502], [1.839, 0.934, 22.112], [0.088, 1.262, 23.925], [3.59, 6.509, 23.923], [3.622, 2.231, 19.236], [6.97, 4.95, 20.156], [0.234, 2.385, 19.614], [0.089, 10.321, 22.401], [3.589, 5.07, 22.396], [9.063, 3.396, 19.814], [7.248, 2.441, 19.58], [5.454, 3.566, 19.728], [0.304, 6.187, 18.779], [3.676, 4.579, 20.323], [2.111, 7.457, 18.609], [1.753, 4.652, 18.296], [5.34, 7.657, 23.498], [1.839, 2.407, 23.5], [0.088, 8.953, 23.876], [5.478, 8.877, 19.823], [4.706, 9.464, 17.967], [4.848, 8.039, 14.237], [8.839, 0.932, 22.11], [1.604, 9.059, 19.812], [5.337, 8.905, 21.914], [8.771, 8.824, 19.761], [7.056, 10.102, 20.343], [5.34, 6.182, 22.108], [0.155, 4.873, 20.325], [7.086, 8.953, 23.873], [1.834, 10.356, 18.128], [7.089, 3.704, 23.874], [0.79, 3.788, 15.876], [0.086, 3.704, 23.872], [0.088, 5.072, 22.398], [8.839, 7.657, 23.501], [8.84, 6.184, 22.11], [0.059, 7.663, 20.099], [5.733, 3.48, 16.049], [7.718, 1.04, 17.593], [0.632, 2.51, 13.389], [5.7, 5.027, 14.828], [2.142, 4.618, 16.562], [10.442, 10.126, 20.262], [7.688, 3.181, 16.15], [9.416, 7.422, 16.51], [4.684, 8.645, 12.611], [2.563, 8.741, 16.066], [1.227, 9.701, 16.535], [2.27, 2.63, 13.978], [3.444, 3.403, 16.328], [6.498, 6.851, 14.826], [7.123, 7.606, 19.979], [5.701, 2.589, 12.033], [7.795, 9.576, 18.018], [2.98, 0.927, 16.068], [0.123, 6.131, 16.66], [5.697, 1.551, 17.374], [9.165, 10.479, 13.272], [9.24, 5.163, 14.206], [3.061, 6.013, 16.233], [9.645, 6.653, 13.438], [0.792, 1.134, 12.332]]}, "structure_after_r2SCAN": {"cell_angstrom": [10.5, 10.5, 29.0], "elements": "O O O O O O Si O Si Si Si O O O O O Si Si Si O O O O O O Si Si Si O O O Si O O O O Si O O O O Si O O O O Si Si O O Si Si O O Si O O O O O Si Si Si Si O O O Si O O O Si O O Hf O O Hf Hf Hf O O O Hf O O O O Hf O O O Hf O O Hf O O O O Hf O Hf O O Hf O O O O O O Hf Hf Hf O Hf Hf O O O Hf Hf O Hf O O O Hf O Hf O O O O O O O O Hf Hf O O Hf Po Ge O Ge O O Ge Ge O Ge O O Po O O O O O O O O O Ge O", "tags": "010001100100101110101101100111011110100001101111011100001100000110101010222211121121122122122121222111221222211122111111122211121211212121222211111111111111111111111111", "positions_angstrom": [[2.609, 7.785, 8.11], [6.214, 5.377, 11.621], [5.663, 5.964, 8.327], [4.306, 8.141, 6.162], [8.296, 1.01, 5.999], [5.84, 7.951, 11.564], [9.488, 3.479, 10.891], [8.242, 5.737, 7.322], [5.286, 4.387, 8.261], [10.173, 10.276, 12.148], [10.488, 8.053, 6.276], [6.395, 3.799, 7.252], [4.756, 10.389, 12.66], [2.153, 3.563, 5.542], [2.986, 8.017, 12.059], [9.787, 10.119, 10.577], [1.381, 7.831, 11.956], [8.825, 5.439, 5.836], [1.277, 7.308, 8.874], [3.838, 4.085, 7.599], [3.83, 1.5, 8.7], [0.597, 9.062, 12.624], [0.274, 1.742, 5.832], [7.903, 3.589, 11.072], [4.622, 2.137, 14.599], [6.728, 1.001, 6.329], [0.624, 3.317, 6.076], [2.662, 1.801, 9.807], [7.55, 6.861, 9.708], [9.739, 2.114, 10.106], [6.477, 1.127, 7.957], [5.2, 0.614, 8.814], [1.6, 5.737, 8.912], [5.652, 0.584, 10.355], [5.506, 3.718, 9.72], [6.797, 8.0, 7.346], [0.961, 4.296, 9.079], [1.538, 8.068, 5.758], [9.853, 0.628, 8.026], [2.889, 5.972, 6.087], [6.051, 10.086, 5.905], [3.088, 2.075, 15.044], [1.465, 0.741, 9.548], [4.785, 4.361, 5.182], [2.016, 3.289, 9.788], [9.112, 7.834, 14.699], [4.884, 1.183, 11.66], [10.341, 0.748, 9.539], [9.567, 6.902, 5.538], [8.263, 7.048, 12.182], [9.112, 0.579, 14.642], [6.96, 6.806, 11.231], [9.976, 4.324, 5.506], [4.895, 9.647, 8.227], [7.15, 6.618, 8.139], [6.222, 2.207, 5.345], [3.367, 1.592, 11.248], [1.056, 7.812, 10.372], [7.487, 4.775, 5.073], [0.604, 3.731, 7.631], [3.409, 4.463, 6.065], [5.507, 8.925, 6.908], [6.265, 3.812, 5.631], [6.308, 3.804, 11.142], [7.791, 0.346, 15.505], [0.049, 7.833, 7.928], [10.097, 4.601, 9.908], [2.859, 7.511, 6.527], [0.62, 6.586, 12.736], [9.984, 9.557, 5.927], [10.35, 3.663, 12.258], [9.77, 0.587, 6.42], [8.516, 3.608, 21.751], [1.523, 8.859, 21.758], [6.767, 10.273, 22.237], [3.267, 1.213, 23.765], [7.708, 6.023, 16.276], [3.455, 0.578, 17.808], [1.686, 3.303, 19.707], [5.018, 2.36, 23.339], [9.452, 2.198, 14.408], [0.04, 0.136, 15.312], [3.272, 8.904, 23.716], [9.06, 4.279, 15.89], [8.565, 7.065, 18.223], [1.52, 6.137, 21.949], [6.769, 6.464, 23.761], [8.956, 4.38, 18.003], [6.768, 5.023, 22.235], [1.519, 3.61, 21.754], [5.478, 7.088, 16.541], [5.021, 3.606, 21.752], [3.268, 10.272, 22.24], [4.637, 7.003, 18.816], [8.518, 8.857, 21.755], [3.429, 7.486, 17.078], [-0.23, 6.464, 23.763], [5.017, 0.886, 21.951], [6.769, 1.214, 23.761], [3.244, 9.84, 20.056], [6.502, 6.181, 18.317], [10.058, 8.713, 17.166], [8.517, 2.361, 23.336], [3.27, 3.655, 23.71], [5.392, 4.389, 17.789], [1.521, 7.608, 23.341], [1.519, 0.887, 21.95], [-0.232, 1.215, 23.763], [3.27, 6.462, 23.761], [3.324, 2.158, 19.12], [6.654, 4.88, 20.009], [-0.082, 2.312, 19.48], [-0.232, 10.274, 22.239], [3.269, 5.023, 22.235], [8.758, 3.331, 19.666], [6.956, 2.377, 19.394], [5.132, 3.487, 19.59], [0.04, 6.111, 18.628], [3.354, 4.517, 20.159], [1.843, 7.373, 18.477], [1.447, 4.535, 18.127], [5.019, 7.609, 23.337], [1.519, 2.36, 23.339], [-0.232, 8.905, 23.714], [5.174, 8.794, 19.672], [4.395, 9.366, 17.805], [4.679, 8.005, 14.184], [8.518, 0.884, 21.948], [1.287, 8.983, 19.656], [5.017, 8.858, 21.752], [8.472, 8.742, 19.604], [6.737, 10.051, 20.157], [5.019, 6.135, 21.946], [-0.15, 4.81, 20.166], [6.766, 8.906, 23.711], [1.515, 10.288, 17.981], [6.769, 3.657, 23.713], [0.519, 3.74, 15.669], [-0.234, 3.656, 23.71], [-0.232, 5.024, 22.236], [8.519, 7.609, 23.34], [8.519, 6.136, 21.949], [-0.233, 7.584, 19.953], [5.466, 3.389, 15.937], [7.371, 0.916, 17.474], [0.409, 2.474, 13.39], [5.415, 4.919, 14.697], [1.886, 4.499, 16.408], [10.124, 10.054, 20.091], [7.408, 3.092, 16.048], [9.12, 7.344, 16.428], [4.55, 8.637, 12.571], [2.204, 8.605, 15.928], [0.906, 9.61, 16.416], [2.067, 2.565, 13.901], [3.173, 3.257, 16.251], [6.242, 6.716, 14.716], [6.814, 7.536, 19.843], [5.681, 2.583, 12.037], [7.478, 9.446, 17.843], [2.733, 0.784, 15.94], [-0.165, 6.054, 16.527], [5.376, 1.447, 17.255], [8.915, 10.406, 13.17], [8.953, 5.15, 14.092], [2.816, 5.892, 16.094], [9.477, 6.64, 13.392], [0.579, 1.09, 12.346]]}, "run_times": ["melt and quench of 2 cells with the learned potential PET-MAD, 64 runs (168 atoms): 3,401 to 5,595 s each on 4 vCPUs (AMD EPYC, Intel Xeon).", "r²SCAN relaxation, 128 runs (168 atoms): 415 to 2,333 s each on 16 vCPUs (AMD EPYC, Intel Xeon).", "HSE06 single point, 4 runs (168 atoms): 967 to 1,011 s each on 16 vCPUs (AMD EPYC)."]}